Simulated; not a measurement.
{"formula": "Pd2RhGe", "space_group": "Fmmm", "property": "plasma frequency and Fermi velocity", "method": {"name": "r²SCAN", "program": "The DFT code and BoltzTraP2 26.3.1", "known_error": "In our tests on 28 metals, its plasma frequencies missed the measured ones by 13% in the median and were mostly too high, most of all in the magnets Fe and FeSn, at 1.7 and 2.6 times the measured."}, "notes": ["BoltzTraP2 interpolated the bands from 729 irreducible k-points. The sums over the Fermi surface are at 300 K, without spin–orbit coupling. The plasma frequency is Drude's, unscreened. All electrons are taken to have one mean free path λ, which isn't calculated. Correlations that make electrons heavier are left out."], "structure": {"cell": {"a": 7.479, "b": 7.762, "c": 8.039}, "sites": [["Pd", "8f", 0.25, 0.25, 0.25], ["Pd", "8h", 0, 0.1874, 0], ["Rh", "8g", 0.3145, 0, 0], ["Ge", "8i", 0, 0, 0.2519]], "relaxed_in": "r²SCAN", "starting_structure": "a calculated one from the Alexandria database"}, "values": {"plasma_frequency_eV": 3.44, "rms_fermi_velocity_1e5_m_per_s": 3.38, "resistivity_times_mean_free_path_1e-16_ohm_m2": 15.2, "lowest_plasma_frequency_eV": 3.21, "highest_plasma_frequency_eV": 3.58, "resistivity_times_mean_free_path_along_best_axis_1e-16_ohm_m2": 13.7, "resistivity_times_mean_free_path_along_worst_axis_1e-16_ohm_m2": 19.1}, "ground_state": {"method": "r²SCAN", "program": "dft", "energy_above_hull_meV_per_atom": 71, "magnetic_order": "none"}, "notes_on_the_results": {"notes": ["The plasma frequency is 3.58 eV along a, 3.53 along b and 3.21 along c, with a root mean square of 3.44. On their own k-mesh, these sums have 0.58 states per eV and atom at the Fermi level.", "The resistivity times λ is 13.7 × 10⁻¹⁶ Ω m² along a, 13.8 along b and 19.1 along c, with a harmonic mean of 15.2."]}, "run_times": {"this_property": ["r²SCAN single point with band energies (8 atoms, 384 k-points, bands at 125 k-points): 21 s on 4 vCPUs (AMD EPYC).", "r²SCAN single point with band energies, 4 runs (8 atoms, 384 k-points): from 10 s (bands at 280 k-points) to 18 s (bands at 729 k-points) on 16 vCPUs (AMD EPYC), summing to 52 s.", "BoltzTraP2, band interpolation and Boltzmann transport, 3 runs (8 atoms): from 4 s (4 bands, 125 irreducible k-points) to 7 s (5 bands, 729 irreducible k-points) on 4 vCPUs (AMD EPYC), summing to 16 s.", "Together these used 16 vCPU-minutes."]}}